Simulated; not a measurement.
{"molecule": "NbF2Cl3", "what": "How trichlorodifluoroniobium ionises, takes up an electron and breaks into ions, in the gas", "formula": "Cl3F2Nb", "about": "Each species is calculated as one molecule in vacuum, in its lowest form found. Molecules are chosen to fill series, and some have never been made.", "series": ["The ions of MF2Cl3, in the gas", "The ions of NbFₙCl3, in the gas", "The ions of NbF₅₋ₙClₙ, in the gas", "The ions of NbF2Clₙ, in the gas", "Ions by the loss of F from MF2Cl3, in the gas", "Ions by the loss of F from NbF₅₋ₙClₙ, in the gas", "Ions by the loss of F from NbF2Clₙ, in the gas", "Ions by the loss of Cl from MF2Cl3, in the gas", "Ions by the loss of Cl from NbFₙCl3, in the gas", "Ions by the loss of Cl from NbF₅₋ₙClₙ, in the gas", "Ions by the loss of Cl from NbF2Clₙ, in the gas"], "method": {"program": "PySCF 2.15.1, with density fitting. Our own code converges most of its orbitals, by direct minimisation, moves the atoms, and does some of its sums in a faster order.", "structures": "Relaxed in ωB97X-D3(BJ) and def2-TZVP (def2-SVP on C and H past 12 atoms), with core potentials beyond Kr, and with diffuse s and p functions for an anion. Differences of its forces gave the harmonic vibrations. Hirshfeld's charges and spins rest on spherical, spin-restricted Hartree–Fock atoms in their ground configurations, with fractional fillings.", "search": "A neutral's shapes, conformers and spins were searched with the learned potential OrbMol-v2, and then with DFT. Each ion was relaxed in its likely spins, first in def2-SVP, from the neutral's structure, from forms that the potential proposed and, with up to 8 atoms, from stretched and bent ones. It's the lowest form that any start reached, even if its bonds changed. Other isomers weren't searched for, and may lie lower.", "energies": "Differences of single points on those structures, with all electrons and scalar relativity (X2C), in x2c-TZVPPall with diffuse s, p and d functions (on H, x2c-TZVPall with a diffuse s). Each electronic state is the lowest found in ωB97X-D3(BJ), and the other methods start from it. Open shells are unrestricted, and so is a singlet where that was found to lower it. The main method is ωB97M-V, whose VV10 term is added after convergence, and B2GP-PLYP is a double hybrid. Each species has the spin that is lowest in ωB97M-V, unless all three other functionals put another lower. PBE0, and r²SCAN more so, tend to spread a hole or an extra electron too widely, which makes such ions too stable. An anion counts only if it holds its electron, in ωB97M-V and at its own structure, since the energy of one that doesn't depends on the basis.", "CCSD(T)": "On BHandHLYP's determinant of the same state, in x2c-QZVPPall with diffuse s to f functions (on H, x2c-TZVPPall with diffuse s and p). The empty orbitals are cut to the natural ones with fillings over about 10⁻⁴, and MP2 adds the rest. The valence is correlated, with the outer core of groups 1 to 12 and the filled d shell of groups 13 and 14. It isn't extrapolated to a complete basis.", "shared_terms": "Every method's value includes the same spin–orbit shift, from two-component X2C with Boettger's screening, in a split-valence basis, with 30% exact and 70% non-collinear Slater exchange, whose spin part is scaled where a transition metal's spin would otherwise change. In tests that scaling itself lowered a state by up to 0.14 eV (2% of an ionisation energy), and which states had it isn't recorded. The shift can also miss much of a degenerate level's lowering, which matters most in small radicals of heavy metals. Adiabatic values and thresholds are for 0 K, with the same unscaled zero-point energies. Vertical ones have none. An affinity is positive where the anion lies below the neutral."}, "checks_against_measurements": ["On 24 measured vertical ionisation energies of transition metals' compounds (d⁰ and d¹⁰ halides and oxides, metallocenes and two carbonyls), ωB97M-V is off by a mean of 0.22 eV (2.3%), which passes the limit of 5% that was set beforehand, as do its trends. It had no case like this one, so this counts as unchecked.", "On 23 measured adiabatic ionisation energies of transition metals' compounds (small oxides, carbonyls, Cp compounds and three monofluorides), ωB97M-V is off by a mean of 0.22 eV (2.9%), which passes the limit of 5% that was set beforehand, as do its trends. It had no case like this one, so this counts as unchecked.", "On 36 measured adiabatic electron affinities of transition metals' compounds (mostly oxides and carbonyls, with only two halides), ωB97M-V is off by a mean of 0.20 eV (9.8%), which passes the limit of 12% that was set beforehand, as do its trends. It had no case like this one, so this counts as unchecked.", "On 14 measured vertical detachment energies (two thirds of them of metal halides' closed-shell anions), ωB97M-V is off by a mean of 0.13 eV (2.7%), but that is too few to judge. It gave no value for 1 more. Its mean signed error is -2.0%, and its largest is 0.22 eV. Its differences between related molecules are 17% off, and 5 of the 5 that are clearly not zero have the right sign. The other methods' mean errors are PBE0-D3(BJ) 11.1% on 14, r²SCAN-D4 15.0% on 14, B2GP-PLYP-D3(BJ) 5.4% on 14, CCSD(T) 1.2% on 14.", "On 16 measured thresholds of dissociative ionisation (of halomethanes, three hydrides and three carbonyls), ωB97M-V is off by a mean of 0.25 eV (2.1%), which passes the limit of 3% that was set beforehand, as do its trends. It had no case like this one, so this counts as unchecked.", "Vertical affinities and the other thresholds have no check of their own."], "check_of_the_search": "120 of these molecules, of up to 25 atoms, were drawn at random and calculated again from other starts, with twice the search. Of 63 main-group ones, 59 kept their ionisation energies and adiabatic affinity within 0.05 eV (about 0.5% of an ionisation energy), and in 1 a value changed by over 0.2 eV or only one search found the ion. Of 57 with a transition metal, 54 kept their ionisation energies and adiabatic affinity within 0.05 eV (about 0.5% of an ionisation energy), and in none a value changed by over 0.2 eV or only one search found the ion.", "check_in_a_second_code": "Psi4 1.11 repeated ωB97M-V's single points for 56 small molecules drawn at random, from its own first guess and with no search for the electronic state. Of 99 adiabatic ionisation energies and affinities, 88 agree within 0.02 eV (about 0.2% of an ionisation energy, or 1% of an affinity), and 9 differ by over 0.1 eV. In 8 of those Psi4's total energies are the higher, as they would be if it stopped in a higher state. The median difference is 0.3 meV. ", "doubts": ["Some of these results are doubtful; see the notes after them."], "ionisation": {"vertical_ionisation_energy": {"eV": {"ωB97M-V": 12.37, "PBE0-D3(BJ)": 11.99, "r²SCAN-D4": 11.6, "B2GP-PLYP-D3(BJ)": 12.29, "CCSD(T)": 12.35}, "agreement": "They agree on its sign, and span 0.77 eV (6% of ωB97M-V's).", "of_which_eV": {"spin–orbit": -0.04}}, "adiabatic_ionisation_energy": {"eV": {"ωB97M-V": 10.67, "PBE0-D3(BJ)": 10.5, "r²SCAN-D4": 10.49, "B2GP-PLYP-D3(BJ)": 10.66, "CCSD(T)": 10.74}, "agreement": "They agree on its sign, and span 0.25 eV (2% of ωB97M-V's).", "of_which_eV": {"zero-point": 0.01, "spin–orbit": 0.0}}, "the_ion's_relaxation_from_the_neutral's_structure_in_ωB97M-V_eV": -1.74, "the_orbital_that_is_emptied_in_ωB97M-V": {"percent_on": {"Cl 3p": 85, "F 2p": 12}, "rms_radius_Å": 1.5, "without_that_electron_it_is_a": "doublet"}}, "attachment": {"vertical_electron_affinity": {"eV": {"ωB97M-V": 2.1, "PBE0-D3(BJ)": 1.96, "r²SCAN-D4": 1.65, "B2GP-PLYP-D3(BJ)": 1.88, "CCSD(T)": 1.98}, "agreement": "They agree on its sign, and span 0.45 eV (21% of ωB97M-V's).", "of_which_eV": {"spin–orbit": 0.04}}, "adiabatic_electron_affinity": {"eV": {"ωB97M-V": 3.23, "PBE0-D3(BJ)": 3.01, "r²SCAN-D4": 2.77, "B2GP-PLYP-D3(BJ)": 2.96, "CCSD(T)": 3.08}, "agreement": "They agree on its sign, and span 0.46 eV (14% of ωB97M-V's).", "of_which_eV": {"zero-point": 0.03, "spin–orbit": 0.0}}, "anion's_vertical_detachment_energy": {"eV": {"ωB97M-V": 3.65, "PBE0-D3(BJ)": 3.41, "r²SCAN-D4": 3.07, "B2GP-PLYP-D3(BJ)": 3.34, "CCSD(T)": 3.47}, "agreement": "They agree on its sign, and span 0.58 eV (16% of ωB97M-V's).", "of_which_eV": {"spin–orbit": 0.0}}, "the_ion's_relaxation_from_the_neutral's_structure_in_ωB97M-V_eV": -1.13, "the_extra_electron's_orbital_in_the_relaxed_anion_in_ωB97M-V": {"percent_on": {"Nb 4d": 66, "Cl 3p": 25, "beyond the free atoms' filled and partly filled shells": 7}, "rms_radius_Å": 1.6, "without_that_electron_it_is_a": "singlet"}}, "breaking": {"a_threshold_is": "The least energy that an electron has to bring, for two parts at rest in their lowest forms. An ion can appear later than that, since no barrier or rate of breaking is calculated, and attachment happens only at the molecule's resonances, which aren't calculated either. A negative threshold means that the step gives out energy. To break a bond into neutrals or an ion pair, an electron usually has to excite the molecule first, which can take several eV more than the energy given. Only the breaks that are listed were calculated, and another, such as one within a ligand or the loss of H2 or HX, may need less.", "breaks": [{"parts": [{"species": "NbFCl3", "name": "trichlorofluoroniobium", "spins": {"NbFCl3": "doublet", "NbFCl3⁺": "singlet", "NbFCl3⁻": "triplet"}, "in_ωB97M-V_eV": {"adiabatic ionisation energy": 8.02, "adiabatic electron affinity": 2.42}}, {"species": "F", "name": "fluorine atom", "spins": {"F": "doublet", "F⁺": "triplet", "F⁻": "singlet"}, "in_ωB97M-V_eV": {"adiabatic ionisation energy": 17.43, "adiabatic electron affinity": 3.34}}], "thresholds": [{"bond dissociation energy at 0 K": "NbF2Cl3 → NbFCl3 + F", "eV": {"ωB97M-V": 4.65, "PBE0-D3(BJ)": 4.62, "r²SCAN-D4": 5.0, "B2GP-PLYP-D3(BJ)": 4.79, "CCSD(T)": 4.78}, "agreement": "They agree on its sign, and span 0.38 eV (8% of ωB97M-V's).", "of_which_eV": {"zero-point": -0.08, "spin–orbit": 0.0}}, {"dissociative ionisation": "e⁻ + NbF2Cl3 → NbFCl3⁺ + F + 2 e⁻", "eV": {"ωB97M-V": 12.67, "PBE0-D3(BJ)": 12.5, "r²SCAN-D4": 12.68, "B2GP-PLYP-D3(BJ)": 12.55, "CCSD(T)": 12.64}, "agreement": "They agree on its sign, and span 0.18 eV (1% of ωB97M-V's).", "of_which_eV": {"zero-point": -0.04, "spin–orbit": 0.0}, "dissociation_energy_of_NbF2Cl3⁺_into_these_in_ωB97M-V_eV": 2.0}, {"dissociative ionisation": "e⁻ + NbF2Cl3 → NbFCl3 + F⁺ + 2 e⁻", "eV": {"ωB97M-V": 22.08, "PBE0-D3(BJ)": 22.05, "r²SCAN-D4": 22.52, "B2GP-PLYP-D3(BJ)": 22.16, "CCSD(T)": 22.11}, "agreement": "They agree on its sign, and span 0.47 eV (2% of ωB97M-V's).", "of_which_eV": {"zero-point": -0.08, "spin–orbit": 0.0}, "dissociation_energy_of_NbF2Cl3⁺_into_these_in_ωB97M-V_eV": 11.41}, {"dissociative attachment": "e⁻ + NbF2Cl3 → NbFCl3⁻ + F", "eV": {"ωB97M-V": 2.23, "PBE0-D3(BJ)": 2.34, "r²SCAN-D4": 2.86, "B2GP-PLYP-D3(BJ)": 2.53, "CCSD(T)": 2.46}, "agreement": "They agree on its sign, and span 0.63 eV (28% of ωB97M-V's).", "of_which_eV": {"zero-point": -0.11, "spin–orbit": 0.0}, "dissociation_energy_of_NbF2Cl3⁻_into_these_in_ωB97M-V_eV": 5.46}, {"dissociative attachment": "e⁻ + NbF2Cl3 → NbFCl3 + F⁻", "eV": {"ωB97M-V": 1.31, "PBE0-D3(BJ)": 1.4, "r²SCAN-D4": 1.71, "B2GP-PLYP-D3(BJ)": 1.44, "CCSD(T)": 1.44}, "agreement": "They agree on its sign, and span 0.40 eV (31% of ωB97M-V's).", "of_which_eV": {"zero-point": -0.08, "spin–orbit": 0.0}, "dissociation_energy_of_NbF2Cl3⁻_into_these_in_ωB97M-V_eV": 4.54}, {"ion pair": "e⁻ + NbF2Cl3 → NbFCl3⁺ + F⁻ + e⁻", "eV": {"ωB97M-V": 9.33, "PBE0-D3(BJ)": 9.28, "r²SCAN-D4": 9.39, "B2GP-PLYP-D3(BJ)": 9.2, "CCSD(T)": 9.3}, "agreement": "They agree on its sign, and span 0.19 eV (2% of ωB97M-V's).", "of_which_eV": {"zero-point": -0.04, "spin–orbit": 0.0}}]}, {"parts": [{"species": "NbF2Cl2", "name": "dichlorodifluoroniobium", "spins": {"NbF2Cl2": "doublet", "NbF2Cl2⁺": "singlet", "NbF2Cl2⁻": "triplet"}, "in_ωB97M-V_eV": {"adiabatic ionisation energy": 8.15, "adiabatic electron affinity": 2.0}}, {"species": "Cl", "name": "chlorine atom", "spins": {"Cl": "doublet", "Cl⁺": "triplet", "Cl⁻": "singlet"}, "in_ωB97M-V_eV": {"adiabatic ionisation energy": 12.99, "adiabatic electron affinity": 3.59}}], "thresholds": [{"bond dissociation energy at 0 K": "NbF2Cl3 → NbF2Cl2 + Cl", "eV": {"ωB97M-V": 3.11, "PBE0-D3(BJ)": 3.21, "r²SCAN-D4": 3.5, "B2GP-PLYP-D3(BJ)": 3.31, "CCSD(T)": 3.24}, "agreement": "They agree on its sign, and span 0.39 eV (13% of ωB97M-V's).", "of_which_eV": {"zero-point": -0.05, "spin–orbit": -0.04}}, {"dissociative ionisation": "e⁻ + NbF2Cl3 → NbF2Cl2⁺ + Cl + 2 e⁻", "eV": {"ωB97M-V": 11.26, "PBE0-D3(BJ)": 11.24, "r²SCAN-D4": 11.32, "B2GP-PLYP-D3(BJ)": 11.25, "CCSD(T)": 11.26}, "agreement": "They agree on its sign, and span 0.08 eV (1% of ωB97M-V's).", "of_which_eV": {"zero-point": -0.02, "spin–orbit": -0.04}, "dissociation_energy_of_NbF2Cl3⁺_into_these_in_ωB97M-V_eV": 0.59}, {"dissociative ionisation": "e⁻ + NbF2Cl3 → NbF2Cl2 + Cl⁺ + 2 e⁻", "eV": {"ωB97M-V": 16.09, "PBE0-D3(BJ)": 16.18, "r²SCAN-D4": 16.53, "B2GP-PLYP-D3(BJ)": 16.2, "CCSD(T)": 16.15}, "agreement": "They agree on its sign, and span 0.44 eV (3% of ωB97M-V's).", "of_which_eV": {"zero-point": -0.05, "spin–orbit": -0.01}, "dissociation_energy_of_NbF2Cl3⁺_into_these_in_ωB97M-V_eV": 5.43}, {"dissociative attachment": "e⁻ + NbF2Cl3 → NbF2Cl2⁻ + Cl", "eV": {"ωB97M-V": 1.11, "PBE0-D3(BJ)": 1.32, "r²SCAN-D4": 1.77, "B2GP-PLYP-D3(BJ)": 1.42, "CCSD(T)": 1.31}, "agreement": "They agree on its sign, and span 0.66 eV (59% of ωB97M-V's).", "of_which_eV": {"zero-point": -0.09, "spin–orbit": -0.04}, "dissociation_energy_of_NbF2Cl3⁻_into_these_in_ωB97M-V_eV": 4.34}, {"dissociative attachment": "e⁻ + NbF2Cl3 → NbF2Cl2 + Cl⁻", "eV": {"ωB97M-V": -0.48, "PBE0-D3(BJ)": -0.31, "r²SCAN-D4": -0.07, "B2GP-PLYP-D3(BJ)": -0.2, "CCSD(T)": -0.28}, "agreement": "They agree on its sign, and span 0.41 eV (85% of ωB97M-V's).", "of_which_eV": {"zero-point": -0.05, "spin–orbit": 0.0}, "dissociation_energy_of_NbF2Cl3⁻_into_these_in_ωB97M-V_eV": 2.75}, {"ion pair": "e⁻ + NbF2Cl3 → NbF2Cl2⁺ + Cl⁻ + e⁻", "eV": {"ωB97M-V": 7.68, "PBE0-D3(BJ)": 7.72, "r²SCAN-D4": 7.75, "B2GP-PLYP-D3(BJ)": 7.75, "CCSD(T)": 7.74}, "agreement": "They agree on its sign, and span 0.07 eV (1% of ωB97M-V's).", "of_which_eV": {"zero-point": -0.02, "spin–orbit": 0.0}}]}], "notes": ["In ωB97M-V the lowest dissociative ionisation here is e⁻ + NbF2Cl3 → NbF2Cl2⁺ + Cl + 2 e⁻, at 11.26 eV. It's the lowest in the other methods too.", "In ωB97M-V the lowest dissociative attachment here is e⁻ + NbF2Cl3 → NbF2Cl2 + Cl⁻, at -0.48 eV. It's the lowest in the other methods too."]}, "structures": [{"species": "NbF2Cl3", "spin": "singlet", "starts_relaxed": {"by the learned potential": 16, "by DFT": 6}, "in_ωB97X-D3(BJ)": {"parts": [{"part": "Nb", "count": 1, "Hirshfeld_charge_e": 0.87}, {"part": "F", "count": 2, "distances_Å": {"Nb–F": 1.864}, "Hirshfeld_charge_e": -0.24}, {"part": "Cl", "count": 3, "distances_Å": {"Nb–Cl": 2.256}, "Hirshfeld_charge_e": -0.13}], "angles_degrees": {"Cl–Nb–Cl": [120], "Cl–Nb–F": [90], "F–Nb–F": [180]}, "zero_point_energy_eV": 0.236, "harmonic_wavenumbers_cm⁻¹": "68 72 174 176 179 228 230 396 461 461 666 697", "atoms_Å": "Nb 0.000 0.000 0.000; F 0.326 -1.000 -1.539; F -0.319 1.002 1.539; Cl 2.217 0.081 0.412; Cl -1.244 -1.687 0.836; Cl -0.970 1.609 -1.250"}}, {"species": "NbF2Cl3⁺", "spin": "doublet", "⟨S²⟩_in_ωB97M-V": 0.76, "starts_relaxed": {"by the learned potential": 20, "by DFT": 9}, "in_ωB97X-D3(BJ)": {"parts": [{"part": "Nb", "count": 1, "Hirshfeld_charge_e": 1.02, "Hirshfeld_spin": 0.0}, {"part": "F", "count": 2, "distances_Å": {"Nb–F": 1.803}, "Hirshfeld_charge_e": -0.14, "Hirshfeld_spin": 0.0}, {"part": "Cl", "count": 2, "distances_Å": {"Nb–Cl": 2.381}, "Hirshfeld_charge_e": 0.1, "Hirshfeld_spin": 0.5}, {"part": "Cl", "count": 1, "distances_Å": {"Nb–Cl": 2.178}, "Hirshfeld_charge_e": 0.06, "Hirshfeld_spin": 0.0}], "angles_degrees": {"Cl–Nb–Cl": [64, 106, 107], "Cl–Nb–F": [88, 108, 140, 141], "F–Nb–F": [98]}, "zero_point_energy_eV": 0.243, "harmonic_wavenumbers_cm⁻¹": "26 121 148 154 191 230 268 274 415 528 772 786", "atoms_Å": "Nb 0.000 0.000 0.000; F 0.882 0.349 -1.533; F 0.689 1.331 1.004; Cl 0.155 -1.413 1.910; Cl 0.288 -2.326 -0.447; Cl -2.114 0.420 -0.314"}}, {"species": "NbF2Cl3⁻", "spin": "doublet", "⟨S²⟩_in_ωB97M-V": 0.75, "starts_relaxed": {"by the learned potential": 20, "by DFT": 9}, "in_ωB97X-D3(BJ)": {"parts": [{"part": "Nb", "count": 1, "Hirshfeld_charge_e": 0.68, "Hirshfeld_spin": 0.81}, {"part": "F", "count": 2, "distances_Å": {"Nb–F": 1.87}, "Hirshfeld_charge_e": -0.28, "Hirshfeld_spin": 0.01}, {"part": "Cl", "count": 2, "distances_Å": {"Nb–Cl": 2.422}, "Hirshfeld_charge_e": -0.4, "Hirshfeld_spin": 0.06}, {"part": "Cl", "count": 1, "distances_Å": {"Nb–Cl": 2.338}, "Hirshfeld_charge_e": -0.31, "Hirshfeld_spin": 0.07}], "angles_degrees": {"Cl–Nb–Cl": [92, 175], "Cl–Nb–F": [89, 113, 114], "F–Nb–F": [133]}, "zero_point_energy_eV": 0.211, "harmonic_wavenumbers_cm⁻¹": "82 94 126 144 181 213 234 298 341 392 649 651", "atoms_Å": "Nb 0.000 0.000 0.000; F 0.637 -1.415 -1.043; F 0.068 0.369 1.832; Cl 2.143 1.099 -0.261; Cl -2.045 -1.246 0.363; Cl -1.108 1.650 -1.232"}}], "notes_on_the_results": {"doubts": ["CCSD(T) is unsure, since its triples move it by 0.68 eV for e⁻ + NbF2Cl3 → NbFCl3⁻ + F (and over 0.6 eV for 1 more threshold).", "The singlet of NbF2Cl2⁻ lies too close to its triplet to be sure of its spin."]}, "run_times": ["search over shapes, conformers and spins, with the learned potential OrbMol-v2, 3 runs (5 to 6 atoms): 13 to 18 s each on 4 vCPUs (AMD EPYC).", "ωB97X-D3(BJ) relaxations of a neutral species, with its vibrations, and its single points in four functionals and with spin–orbit coupling, and its ions at that structure, its Hartree–Fock orbitals and its dipole in small fields, in PySCF (6 atoms): 1,292 s on 8 vCPUs (Intel Xeon).", "CCSD(T) in a quadruple-zeta basis, in PySCF, 6 runs (6 atoms): 695 to 4,470 s each on 32 vCPUs (AMD EPYC, Intel Xeon).", "search over the ions' shapes, conformers and spins, with the learned potential OrbMol-v2, 3 runs (5 to 6 atoms): 32 to 40 s each on 4 vCPUs (AMD EPYC).", "ωB97X-D3(BJ) relaxations of a cation, with its vibrations, and its single points in four functionals and with spin–orbit coupling, in PySCF (6 atoms): 1,353 s on 8 vCPUs (AMD EPYC).", "ωB97X-D3(BJ) relaxations of an anion, with its vibrations, and its single points in four functionals and with spin–orbit coupling, in PySCF (6 atoms): 1,158 s on 8 vCPUs (AMD EPYC).", "ωB97X-D3(BJ) relaxations of a neutral species, with its vibrations, and its single points in four functionals and with spin–orbit coupling, and its ions at that structure, its Hartree–Fock orbitals and its dipole in small fields, in PySCF, 4 runs (1 to 5 atoms): 14 to 1,261 s each on 4 vCPUs (AMD EPYC).", "CCSD(T) in a quadruple-zeta basis, in PySCF, 12 runs (5 atoms): 244 to 2,385 s each on 16 vCPUs (AMD EPYC).", "ωB97X-D3(BJ) relaxations of a cation, with its vibrations, and its single points in four functionals and with spin–orbit coupling, in PySCF, 4 runs (1 to 5 atoms): 10 to 656 s each on 4 vCPUs (AMD EPYC).", "ωB97X-D3(BJ) relaxations of an anion, with its vibrations, and its single points in four functionals and with spin–orbit coupling, in PySCF, 4 runs (1 to 5 atoms): 13 to 1,411 s each on 4 vCPUs (AMD EPYC).", "CCSD(T) in a quadruple-zeta basis, in PySCF, 6 runs (1 atoms): 6 to 10 s each on 4 vCPUs (AMD EPYC)."]}